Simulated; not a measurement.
{"formula": "NiCu4", "space_group": "I4/mmm", "property": "relaxed structure and formation energy", "method": {"name": "r²SCAN", "program": "dft", "known_error": "On alloys and other crystals with few anions or none in our tests, it missed measured formation enthalpies by 0.05 eV per atom and volumes by 1.5% on average. Its competing phases and elements may have used any of our builds. Put on one zero, their energies agreed within 0.13 meV per atom in nine of ten, but about one magnetic run in fifty ended in another state."}, "notes": ["A learned potential took the relaxation's first steps, and DFT finished it. No distortion of lower symmetry was looked for, except any that an order of spins or orbitals brings, so the crystal may be unstable against one.", "The hull is built from a list of measured and predicted phases of these elements, in the same method. Most of those were relaxed by a learned potential and then loosely by DFT, which in a few left the potential's cell as it was.", "In our tests the cohesive energies of 22 transition metals missed by 0.4 eV per atom on average, and a compound carries its elements' errors in proportion.", "The states at the Fermi level are averaged over about 0.1 eV.", "A label such as Cu1 counts that element's sites, in the structure's order.", "The formation energy is relative to ferromagnetic fcc Ni and fcc Cu."], "caution": "Some of these results are doubtful; see the notes after them.", "structure": {"cell": {"a": 2.516, "c": 17.69}, "sites": [["Ni", "2a", 0, 0, 0], ["Cu", "4e", 0, 0, 0.1992], ["Cu", "4e", 0, 0, 0.4023]], "relaxed_in": "r²SCAN", "before_relaxation": {"source": "a calculated one from the Alexandria database", "space_group": "I4/mmm", "cell": {"a": 2.544, "c": 18.007}, "sites": [["Ni", "2a", 0, 0, 0], ["Cu", "4e", 0, 0, 0.1994], ["Cu", "4e", 0, 0, 0.4022]]}}, "values": {"formation_energy_eV_per_atom": 0.023, "energy_above_hull_meV_per_atom": 23, "cohesive_energy_eV_per_atom": 4.02, "band_gap_eV": 0.0, "states_at_fermi_level_per_eV_per_atom": 0.46, "unenhanced_sommerfeld_coefficient_mJ_per_K2_per_mol_of_atoms": 1.09, "density_g_per_cm3": 9.28, "volume_Å3_per_atom": 11.19, "magnetic_order": "ferromagnetic", "kind_of_order_is_decided_in_this_method": false, "net_moment_μB_per_formula_unit": 0.05, "dimensions_of_bonding": 3, "is_polar": false, "nearest_neighbours_Å": {"Ni–Cu": 2.48, "Cu–Cu": 2.52}, "neighbours": {"Ni": "8 Cu at 2.48 Å and 4 Ni at 2.52 Å [cuboctahedron]", "Cu1": "12 Cu (4 at 2.52 and 8 at 2.53 Å) [cuboctahedron]", "Cu2": "4 Ni at 2.48 Å and 8 Cu (4 at 2.52 and 4 at 2.53 Å) [cuboctahedron]"}, "lowest_mixture_of_other_formulas": [{"formula": "Cu", "share_of_atoms": 0.8}, {"formula": "Ni", "share_of_atoms": 0.2}], "energy_above_that_mixture_meV_per_atom": 23}, "measured": ["Measured on Cu0.8Ni0.2 (alloy): band gap 0 eV (metallic, no gap)."], "notes_on_the_results": {"notes": ["Another structure of this formula, one built by analogy in space group P4_2/m, lies 6 meV per atom below the crystal. That structure has a formation energy of 0.016 eV per atom and 11.2 Å³ per atom, and is listed with 20 atoms in its primitive cell. On its own mesh of k-points, that structure's gap is zero in r²SCAN.", "The magnetic order is undecided, since the lowest states are too close to rank with confidence. DFT often gives a metal weak moments that the real one lacks, so this one's may not be real."]}, "run_times": {"relaxation_and_ground_state": ["The learned potential PET-OMat, first guess at the structure, which DFT may not use (5 atoms): 7 s on 4 vCPUs (Intel Xeon).", "r²SCAN single point, 11 runs: from 7 s (5 atoms, 243 k-points, spin-polarised) to 43 s (5 atoms, 1,600 k-points, spin-polarised) on 4 vCPUs, summing to 3.5 min.", "r²SCAN single point (10 atoms, 324 k-points, spin-polarised, light settings): 12 s on 16 vCPUs (AMD EPYC).", "r²SCAN relaxation, 3 runs (5 atoms): from 20 s (675 k-points, spin-polarised, 7 steps) to 34 s (1,600 k-points, 6 steps) on 4 vCPUs, summing to 75 s.", "r²SCAN relaxation (5 atoms, 1,600 k-points, spin-polarised, 6 steps): 21 s on 16 vCPUs (Intel Xeon).", "r²SCAN single point (5 atoms, 675 k-points, spin-polarised, light settings): 18 s on 4 vCPUs (Intel Xeon).", "r²SCAN single point with band energies (5 atoms, 1,600 k-points, bands at 346 k-points, spin-polarised): 13 s on 16 vCPUs (AMD EPYC).", "Together these used 33 vCPU-minutes."]}}